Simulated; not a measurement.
{"formula": "Ba3AuO", "space_group": "C2/m", "property": "Mössbauer parameters", "of": {"nucleus": "197Au"}, "method": {"name": "r²SCAN+rVV10", "program": "dft", "known_error": "Those of linear gold(I) were 11 to 38% too small, and those of square-planar gold(III) up to 1.9 mm/s off, most of all where the measured one is near zero."}, "notes": ["Spin–orbit coupling is left out, which can move the gradients at and beside Au. In our tests it moved some heavy elements' by next to nothing, and Bi's in Bi₂Se₃ by over half.", "The line was fitted to shifts from −1.47 to +2.45 mm/s, so one outside that range may be further off."], "values": {"sites": {"Au": {"isomer_shift_mm_per_s": null, "quadrupole_splitting_mm_per_s": 3.03, "Vzz_1e21_V_per_m2": 28.5, "asymmetry": 0.13, "Vzz_axis": "at 44° to its shortest bond (to Ba)"}}}, "structure": {"cell": {"a": 14.302, "b": 10.666, "c": 4.648, "beta": 90.86}, "sites": [["Ba", "4i", 0.1081, 0, 0.7873], ["Ba", "8j", 0.1192, 0.3118, 0.2208], ["Au", "4i", 0.2775, 0, 0.2583], ["O", "4g", 0, 0.1642, 0]], "relaxed_in": "r²SCAN+rVV10", "starting_structure": "a calculated one from the Alexandria database"}, "ground_state": {"method": "r²SCAN+rVV10", "program": "dft", "energy_above_hull_meV_per_atom": 111, "magnetic_order": "none", "kind_of_order_is_decided_in_this_method": false}, "notes_on_the_results": {"notes": ["The parameters are for atoms at rest. Velocities are for the γ ray of 77.3 keV. The splitting has the sign of eQVzz, for the ground level's tabulated quadrupole moment Q of +547 mb (Stone, IAEA, INDC(NDS)-0833, 2021).", "At Au the isomer shift comes out as +7.16 mm/s.", "By Löwdin's projections in the DFT code, Au's d orbitals hold 9.70 electrons, and dxy + dx²−y² − (dxz + dyz)/2 − dz² is +0.01, with z along the axis of Vzz. These counts move charge from anions to cations, so they compare only between sites with like neighbours, and to about 0.03 electron. A positive imbalance makes Vzz more positive, but uneven p orbitals, which aren't counted, often outweigh it.", "The isomer shift is against a source in Pt, from the density at the nucleus by a straight line that is fitted to the measured shifts of 12 sites. It misses those by nearly a fifth of their range, so the shift isn't given as a value."]}, "run_times": {"this_property": ["r²SCAN+rVV10 single point with electric field gradients (10 atoms, 1,152 k-points): 91 s on 16 vCPUs (Intel Xeon).", "r²SCAN+rVV10 single point with electric field gradients on a coarser k-mesh as a check (10 atoms, 504 k-points): 1.8 min on 4 vCPUs (Intel Xeon).", "r²SCAN+rVV10 single point (10 atoms, 288 k-points): 12 s on 16 vCPUs (AMD EPYC).", "Together these used 34 vCPU-minutes."]}}